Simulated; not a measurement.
{"material": "amorphous Zr₂Al₂O₇", "defect": "Si in place of O", "method": "These results are calculated by density functional theory, in the hybrid HSE06 unless a key names another functional. The film is modelled by 6 periodic cells, with no surface, which were chosen from 8 for a low energy and a wide gap. First the learned potential PET-MAD-S 1.6 quenched them from the melt at about 60 K/ps, with springs to keep hot anions from pairing. r²SCAN then aged each by keeping whichever of over 100 local disturbances lowered it, and r²SCAN+rVV10 relaxed it to zero stress. Plain r²SCAN then relaxed its atoms once more. Each site is a random O atom of a cell. The film only relaxes about the defect, and isn't melted or annealed with it, so an impurity that was there during growth may be bonded otherwise. Our plane-wave PAW DFT code relaxed each charge at fixed volume and spin, first in r²SCAN (500 eV) from distorted starts and from the neighbouring charges' structures, and then in HSE06 (450 eV) from the best of those, at Γ. Spin–orbit coupling and zero-point motion are left out. Charged cells have Kumagai and Oba's correction, and vertical levels that of Gake et al., both in our own code, with the film's dielectric constants from perturbation theory in r²SCAN, at Γ in one to three of its cells.", "known_error": "In our tests, mostly on vacancies, H and main-group guests in oxides and nitrides, a site's thermodynamic level in HSE06 moved by 0.05 eV in VASP at the same structures (root mean square), by 0.2 in a cell four times as large, and by 0.2 with 60% more starts, which moved a mean of six sites by 0.1. Most hardly moved, and a few by 1 eV or more. Those starts moved HSE06's vertical levels by 0.4 eV, and formation energies in both HSE06 and r²SCAN by 0.2, apart from two sites in Si₃N₄. Where we compared them, HSE06's gaps of such cells lay from about 1.5 eV under measured ones (SiO₂ and AlN) to about 1 over (Nb₂O₅), so whether a level near an edge is in a real film's gap isn't settled.", "check_against_measurements": "In HSE06, eleven vertical levels in amorphous oxides were 0.9 eV from measured absorption, photoemission and detrapping energies (root mean square), which misses our bar of 0.6, though an absorption also has the attraction that these leave out. The error in a change was 1.2 eV, against 2.1 for predicting none. HSE06's thermodynamic levels in two silicate glasses failed against redox potentials in melts: under 80% of pairs were in order, and changes were worse than predicting none. A melt compensates each charge and these cells don't, and the errors follow the defect's charge, by about 1 eV for each unit.", "definitions": "A level is the Fermi level at which two relaxed charges are equal in energy, whatever barrier lies between them. A vertical level keeps the atoms of its first charge, and has no attraction between electron and hole. Each method's edges are its own highest filled and lowest empty levels of the same cell with nothing added. They can be tail states, and they and the film's own traps can lie on the miscoordinated atoms that a fast quench leaves. U is the level at which a charge gains an electron less that at which it loses one. It is given only at sites where every carrier is on or beside the defect, so its mean needn't be the difference of the mean levels. A carrier counts as spread if under about half of it lies in a sphere of 15 atoms' volume. So small a cell can't hold a shallow, hydrogen-like state. A state with no unpaired electron is spin-restricted. Each method has its own state of each charge, which is the lowest that it found, except that one with a spread carrier has to be 0.7 eV lower to count, and one with a carrier trapped elsewhere 0.5 eV. Charges that weren't tried can be lower, as the film itself can trap further carriers. A bond is any contact within 0.45 Å of the covalent radii's sum that no third atom bridges at over 80°. Formation energies have the Fermi level at the method's own valence edge, and exchange atoms with Si and O₂ molecules. They leave out what the glass itself gained, where undoing the defect shows a gain. An atom's spin or share is that in its Voronoi cell.", "charges_tried": ["+2", "+1", "0", "−1", "−2"], "site": "6 of 6", "place_angstrom": [3.69, 10.89, 8.27], "bonds_of_the_O_that_was_there_in_r2scan": "Al at 1.78, Zr at 2.06, Zr at 2.07 Å", "the_host_cells_atoms_by_number_of_bonds_in_r2scan": {"Al": {"4": 12, "5": 7, "6": 1}, "O": {"2": 2, "3": 62, "4": 5, "5": 1}, "Zr": {"5": 2, "6": 11, "7": 6, "8": 1}}, "structure_before_relaxing_made_from_the_r2scan_host": {"lattice_angstrom": [[11.048, -0.117, -0.36], [-0.117, 11.041, 0.111], [-0.36, 0.111, 11.042]], "positions_angstrom": {"Al1": [9.02, 8.22, 4.74], "Al2": [2.65, 10.62, 2.35], "Al3": [5.67, 11.03, 6.75], "Al4": [3.94, 6.44, 6.28], "Al5": [9.62, 8.71, 8.34], "Al6": [8.91, 4.61, 0.63], "Al7": [7.13, 10.67, 3.68], "Al8": [0.46, 10.47, 6.82], "Al9": [2.37, 8.99, 0.42], "Al10": [9.7, 0.18, 9.19], "Al11": [9.42, 9.19, 0.56], "Al12": [5.94, 4.72, 7.82], "Al13": [8.61, 5.56, 3.72], "Al14": [2.95, 0.6, 6.79], "Al15": [5.96, 3.73, -0.02], "Al16": [3.17, 3.67, 6.39], "Al17": [4.29, 1.49, 4.34], "Al18": [1.43, 1.29, 10.84], "Al19": [8.94, 4.15, 6.28], "Al20": [6.25, 3.6, 3.49], "O21": [9.26, 1.82, 7.86], "O22": [4.35, 4.64, -0.03], "O23": [7.74, 8.59, 0.64], "O24": [0.22, 1.42, 3.34], "O25": [2.82, 5.28, 5.41], "O26": [0.23, 1.05, 9.61], "O27": [1.49, 5.88, 9.6], "O28": [1.78, 10.68, 0.77], "O29": [10.72, 8.59, 4.51], "O30": [8.55, 9.6, 3.78], "O31": [1.68, 7.55, 1.0], "O32": [3.62, 2.22, 7.44], "O33": [5.72, 3.59, 1.79], "O34": [7.41, 3.96, 7.15], "O35": [0.45, 3.9, 3.93], "O36": [10.13, 4.37, 7.55], "O37": [9.65, 5.37, 5.15], "O38": [1.59, 2.4, 1.07], "O39": [5.91, 9.32, 3.54], "O40": [2.02, 10.0, 6.14], "O41": [4.87, 10.57, 10.47], "O42": [3.09, 2.7, 4.82], "O43": [5.23, 8.0, 10.44], "O44": [5.68, 3.58, 9.15], "O45": [5.26, 7.21, 1.98], "O46": [4.41, 4.82, 7.06], "O47": [6.75, -0.06, 1.81], "O48": [1.39, 3.78, 6.79], "O49": [5.86, 2.08, 4.12], "O50": [8.96, 2.95, 1.48], "O51": [6.36, 1.15, 7.88], "O52": [6.65, 2.02, -0.24], "O53": [7.15, 5.06, 0.29], "O54": [8.7, 8.13, 6.46], "O55": [7.9, 3.97, 3.88], "O56": [1.0, 6.65, 3.8], "O57": [8.74, 3.92, 9.99], "O58": [5.43, 5.19, 3.74], "O59": [5.74, 6.82, 6.0], "O60": [4.36, 0.34, 5.65], "O61": [9.51, 10.76, 1.37], "O62": [3.49, 7.51, 7.73], "O63": [1.48, 9.86, 3.4], "O64": [1.16, 7.09, 6.46], "O65": [2.97, 2.02, 10.27], "O66": [9.52, 2.61, 5.52], "O67": [2.39, 8.85, 9.79], "O68": [6.97, 10.97, 5.52], "O69": [7.81, 7.06, 4.05], "O70": [10.34, 8.38, 1.8], "O71": [2.74, 4.47, 2.14], "O72": [0.64, 3.54, 9.71], "O73": [1.23, 1.02, 7.15], "O74": [7.97, 8.18, 8.98], "O75": [3.69, 7.66, 4.8], "O76": [0.21, 9.27, 8.04], "O77": [6.46, 6.23, 8.55], "O78": [0.48, 5.0, 0.7], "O79": [8.52, 1.05, 3.35], "O80": [5.72, 9.39, 7.47], "O81": [10.39, -0.08, 5.23], "O82": [10.4, 7.07, 8.55], "O83": [3.71, 9.41, 1.6], "O84": [8.41, 0.96, 10.11], "O85": [9.07, 6.34, 10.84], "O86": [3.33, 1.05, 2.92], "O87": [9.8, 9.58, 10.03], "O88": [9.45, 5.4, 2.22], "O89": [9.04, 10.43, 7.76], "Zr90": [1.86, 2.72, 3.06], "Zr91": [5.63, 7.43, 3.99], "Zr92": [5.73, 9.27, 1.1], "Zr93": [1.75, 8.39, 4.85], "Zr94": [8.14, 1.14, 1.0], "Zr95": [4.26, 9.05, 9.01], "Zr96": [6.95, 7.81, 7.28], "Zr97": [9.71, 2.69, 3.41], "Zr98": [2.29, 4.18, 0.01], "Zr99": [0.23, 2.64, 8.04], "Zr100": [0.19, 6.7, 1.95], "Zr101": [4.57, 1.44, 9.24], "Zr102": [10.38, 5.26, 9.42], "Zr103": [4.54, 5.3, 1.92], "Zr104": [7.62, 2.53, 8.98], "Zr105": [0.82, 5.32, 5.46], "Zr106": [10.43, 10.3, 3.2], "Zr107": [8.82, 0.69, 6.12], "Zr108": [1.4, 7.54, 8.45], "Zr109": [7.1, 7.05, 10.41], "Si110": [3.69, 10.89, 8.27]}}, "gap_in_hse06_ev": 5.43, "gap_in_r2scan_ev": 4.22, "levels": [{"charges": "+2/+1", "above_valence_edge_in_hse06_ev": 4.29, "below_conduction_edge_in_hse06_ev": 1.14, "above_valence_edge_in_r2scan_ev": 3.42}, {"charges": "+1/0", "above_valence_edge_in_hse06_ev": 3.75, "below_conduction_edge_in_hse06_ev": 1.69, "above_valence_edge_in_r2scan_ev": 3.0}, {"charges": "0/−1", "above_valence_edge_in_hse06_ev": 4.64, "below_conduction_edge_in_hse06_ev": 0.8, "above_valence_edge_in_r2scan_ev": 3.79, "notes_on_hse06": ["Here a carrier lies mainly on the film's atoms beyond the defect's first neighbours at charge −1, in a trap that the film has anyway or that the defect made."]}, {"charges": "−1/−2", "above_valence_edge_in_hse06_ev": 5.38, "below_conduction_edge_in_hse06_ev": 0.05, "above_valence_edge_in_r2scan_ev": 4.35, "notes_on_hse06": ["Here a carrier lies mainly on the film's atoms beyond the defect's first neighbours at charge −1, in a trap that the film has anyway or that the defect made."]}, {"charges": "+2/0", "above_valence_edge_in_hse06_ev": 4.02, "below_conduction_edge_in_hse06_ev": 1.42, "above_valence_edge_in_r2scan_ev": 3.21}], "vertical_levels": [{"from_charge": "+1", "to_charge": "+2", "above_valence_edge_in_hse06_ev": 2.51, "below_conduction_edge_in_hse06_ev": 2.92}, {"from_charge": "+1", "to_charge": "0", "above_valence_edge_in_hse06_ev": 4.82, "below_conduction_edge_in_hse06_ev": 0.61}, {"from_charge": "0", "to_charge": "+1", "above_valence_edge_in_hse06_ev": 2.69, "below_conduction_edge_in_hse06_ev": 2.74}, {"from_charge": "−2", "to_charge": "−1", "above_valence_edge_in_hse06_ev": 3.31, "below_conduction_edge_in_hse06_ev": 2.12}], "u_by_charge_in_hse06_ev": {"+1": -0.54}, "states_in_hse06": [{"charge": "+2", "unpaired_electrons": 0, "carriers": "on or beside the defect", "lowest_of_the_charges_tried_at_fermi_levels": "below 4.02 eV", "formation_energy_in_r2scan_ev": 1.72, "correction_included_in_hse06_ev": 0.6, "bonds_of_the_added_Si": "O at 1.67, O at 1.84 Å", "new_bonds_between_anions": ["O41–Si110 at 1.67 Å", "O67–Si110 at 1.84 Å"], "unpaired_electrons_tried_in_either_method": [0, 2], "starts": {"HSE06": 2, "r²SCAN": 16}, "largest_force_ev_per_angstrom": 0.025, "relaxed_positions_of_atoms_that_moved_over_0.15_angstrom": {"Al1": [8.91, 8.33, 4.94], "Al4": [3.92, 6.22, 6.18], "Al7": [7.01, 11.06, 3.69], "Al9": [2.5, 9.02, 0.29], "Al14": [3.03, 0.37, 6.97], "Al16": [3.15, 3.5, 6.33], "Al17": [4.25, 1.31, 4.26], "Al20": [6.23, 3.36, 3.4], "O22": [4.44, 4.9, -0.09], "O27": [2.01, 6.14, 9.71], "O29": [10.63, 8.65, 4.63], "O30": [8.43, 9.8, 4.04], "O31": [1.58, 7.72, 0.88], "O32": [3.62, 2.06, 7.49], "O39": [5.76, 9.66, 3.56], "O40": [2.04, 9.81, 6.32], "O41": [4.69, 10.65, 10.32], "O43": [5.11, 7.71, 10.99], "O45": [5.39, 7.26, 2.52], "O46": [4.38, 4.62, 7.01], "O48": [1.38, 3.63, 6.71], "O49": [5.85, 1.68, 3.7], "O54": [8.54, 8.13, 6.66], "O58": [5.24, 4.75, 3.93], "O59": [5.77, 6.61, 6.18], "O62": [3.38, 7.08, 7.69], "O67": [2.82, 8.8, 9.68], "O68": [7.03, 11.47, 5.51], "O69": [7.77, 7.14, 4.17], "O72": [0.78, 3.75, 9.63], "O73": [1.32, 0.9, 7.33], "O74": [7.89, 8.02, 9.04], "O77": [5.93, 6.26, 8.81], "O78": [0.61, 5.11, 0.61], "O79": [8.57, 1.14, 3.18], "O80": [5.92, 9.28, 6.28], "O81": [10.54, 0.02, 5.23], "O86": [3.21, 0.94, 2.89], "Zr91": [5.65, 7.88, 4.43], "Zr92": [5.75, 9.17, 1.44], "Zr95": [3.97, 6.75, 9.61], "Zr96": [6.61, 7.92, 7.47], "Zr97": [9.7, 2.83, 3.35], "Zr103": [4.62, 5.34, 2.24], "Zr108": [1.35, 7.62, 8.28], "Zr109": [7.12, 7.07, 10.59], "Si110": [4.26, 9.72, 9.01]}}, {"charge": "+1", "unpaired_electrons": 1, "carriers": "on or beside the defect", "formation_energy_in_r2scan_ev": 5.14, "correction_included_in_hse06_ev": 0.19, "bonds_of_the_added_Si": "O at 1.68, Al at 2.63, Zr at 2.98 Å", "new_bonds_between_anions": ["O41–Si110 at 1.68 Å"], "atoms_with_most_spin": [{"atom": "Si110", "spin": 0.43}, {"atom": "Al3", "spin": 0.13, "from_the_added_atom_angstrom": 2.6, "bonds": "O at 1.77, O at 1.80, O at 1.87, O at 1.92, Si at 2.63 Å"}], "unpaired_electrons_tried_in_either_method": [1, 3], "starts": {"HSE06": 2, "r²SCAN": 18}, "largest_force_ev_per_angstrom": 0.011, "relaxed_positions_of_atoms_that_moved_over_0.15_angstrom": {"Al1": [8.88, 8.35, 4.92], "Al2": [2.55, 10.49, 2.33], "Al4": [3.89, 6.19, 6.19], "Al5": [9.47, 8.65, 8.3], "Al7": [7.02, 11.02, 3.66], "Al10": [9.77, 0.1, 9.3], "Al14": [3.05, 0.31, 6.92], "Al16": [3.17, 3.47, 6.3], "Al17": [4.26, 1.29, 4.23], "Al20": [6.2, 3.36, 3.38], "O21": [9.33, 2.03, 7.82], "O22": [4.4, 4.94, -0.06], "O25": [2.7, 5.14, 5.39], "O27": [1.9, 6.02, 9.68], "O29": [10.62, 8.69, 4.66], "O30": [8.43, 9.77, 3.95], "O32": [3.65, 2.02, 7.44], "O34": [7.48, 4.17, 7.29], "O36": [10.35, 4.44, 7.45], "O39": [5.77, 9.62, 3.5], "O40": [2.03, 9.79, 6.3], "O41": [4.85, 10.7, 10.17], "O42": [3.2, 2.61, 4.72], "O43": [5.12, 7.75, 10.96], "O45": [5.36, 7.25, 2.49], "O46": [4.41, 4.58, 6.96], "O47": [6.81, -0.08, 1.66], "O48": [1.42, 3.56, 6.73], "O49": [5.86, 1.68, 3.68], "O51": [6.48, 1.25, 7.81], "O54": [8.52, 8.2, 6.65], "O55": [7.79, 3.96, 3.71], "O58": [5.22, 4.75, 3.92], "O59": [5.74, 6.59, 6.2], "O62": [3.33, 7.03, 7.7], "O64": [1.02, 7.03, 6.44], "O66": [9.38, 2.67, 5.43], "O67": [2.59, 8.56, 9.79], "O68": [7.03, 11.4, 5.49], "O69": [7.75, 7.14, 4.18], "O72": [0.74, 3.68, 9.68], "O73": [1.36, 0.86, 7.32], "O74": [7.87, 8.03, 9.02], "O77": [5.87, 6.32, 8.83], "O79": [8.57, 1.14, 3.16], "O80": [5.91, 9.21, 6.09], "O81": [10.45, 0.06, 5.28], "O86": [3.2, 0.93, 2.88], "Zr91": [5.62, 7.86, 4.43], "Zr92": [5.75, 9.16, 1.42], "Zr93": [1.62, 8.29, 4.84], "Zr95": [3.87, 6.81, 9.63], "Zr96": [6.58, 7.97, 7.46], "Zr97": [9.67, 2.85, 3.35], "Zr101": [4.64, 1.56, 9.17], "Zr103": [4.57, 5.35, 2.24], "Zr105": [0.73, 5.2, 5.56], "Zr106": [10.31, 10.38, 3.28], "Zr108": [1.3, 7.65, 8.33], "Zr109": [7.09, 7.07, 10.57], "Si110": [4.64, 9.84, 8.74]}}, {"charge": "0", "unpaired_electrons": 0, "carriers": "on or beside the defect", "lowest_of_the_charges_tried_at_fermi_levels": "above 4.02 eV and below 4.64 eV", "formation_energy_in_r2scan_ev": 8.14, "bonds_of_the_added_Si": "O at 1.70, Al at 2.48, Al at 2.75, Zr at 2.81, Zr at 3.28 Å", "new_bonds_between_anions": ["O41–Si110 at 1.70 Å"], "other_minima": [{"uncorrected_energy_over_this_in_hse06_ev": 0.11, "unpaired_electrons": 0}, {"uncorrected_energy_over_this_in_hse06_ev": 0.76, "unpaired_electrons": 2, "carriers": "some trapped elsewhere in the film"}], "unpaired_electrons_tried_in_either_method": [0, 2], "starts": {"HSE06": 3, "r²SCAN": 30}, "largest_force_ev_per_angstrom": 0.012, "relaxed_positions_of_atoms_that_moved_over_0.15_angstrom": {"Al1": [8.93, 8.34, 4.95], "Al3": [5.54, 10.51, 6.24], "Al4": [3.86, 6.1, 6.2], "Al5": [9.38, 8.71, 8.3], "Al8": [0.27, 10.35, 6.64], "Al10": [9.78, 0.1, 9.35], "Al12": [5.88, 4.86, 7.73], "Al14": [3.0, 0.14, 6.88], "Al16": [3.13, 3.4, 6.28], "Al17": [4.2, 1.37, 4.22], "Al18": [1.62, 1.22, 10.82], "O21": [9.41, 2.09, 7.89], "O22": [4.34, 5.0, -0.07], "O25": [2.65, 5.07, 5.41], "O27": [1.79, 6.05, 9.62], "O29": [10.69, 8.83, 4.83], "O31": [1.86, 7.53, 1.23], "O32": [3.67, 1.89, 7.25], "O33": [5.54, 3.74, 1.74], "O34": [7.54, 4.33, 7.4], "O36": [10.43, 4.48, 7.35], "O38": [1.72, 2.4, 0.97], "O39": [5.98, 9.3, 3.4], "O40": [1.95, 9.55, 6.46], "O41": [5.13, 10.8, 9.87], "O42": [3.05, 2.61, 4.67], "O43": [5.15, 7.81, 10.88], "O45": [5.22, 7.23, 2.3], "O46": [4.35, 4.48, 7.0], "O48": [1.41, 3.47, 6.74], "O49": [5.73, 2.04, 3.96], "O50": [9.12, 2.98, 1.44], "O51": [6.79, 1.53, 7.75], "O52": [6.84, 2.22, -0.18], "O54": [8.46, 8.26, 6.63], "O55": [7.81, 4.03, 3.59], "O56": [0.83, 6.62, 3.89], "O57": [8.97, 4.1, 9.95], "O58": [5.31, 5.13, 3.87], "O59": [5.74, 6.37, 6.28], "O60": [4.14, 0.06, 5.39], "O62": [3.31, 7.01, 7.66], "O64": [0.99, 6.98, 6.44], "O65": [3.12, 1.84, 10.09], "O66": [9.08, 2.67, 5.47], "O67": [2.49, 8.56, 9.83], "O68": [6.92, 11.14, 5.35], "O72": [0.8, 3.63, 9.62], "O73": [1.31, 0.76, 7.12], "O74": [7.81, 8.05, 8.99], "O75": [3.64, 7.41, 4.85], "O76": [-0.04, 9.38, 8.05], "O77": [5.82, 6.33, 8.84], "O79": [8.54, 1.05, 3.16], "O80": [5.75, 8.82, 5.8], "O81": [10.14, 0.13, 5.35], "O84": [8.58, 1.11, 10.15], "O86": [3.22, 1.01, 2.8], "O89": [8.88, 10.56, 7.97], "Zr91": [5.69, 7.45, 4.3], "Zr92": [5.78, 9.12, 1.38], "Zr93": [1.71, 8.2, 4.84], "Zr95": [3.82, 6.91, 9.59], "Zr96": [6.5, 7.93, 7.44], "Zr99": [0.36, 2.45, 8.09], "Zr101": [4.74, 1.56, 8.95], "Zr103": [4.42, 5.41, 2.12], "Zr104": [7.71, 2.69, 9.07], "Zr105": [0.67, 5.12, 5.67], "Zr107": [8.51, 0.84, 6.43], "Zr108": [1.27, 7.83, 8.23], "Si110": [4.76, 9.86, 8.51]}}, {"charge": "−1", "unpaired_electrons": 1, "carriers": "some trapped elsewhere in the film", "lowest_of_the_charges_tried_at_fermi_levels": "above 4.64 eV and below 5.38 eV", "formation_energy_in_r2scan_ev": 11.93, "correction_included_in_hse06_ev": 0.0, "bonds_of_the_added_Si": "O at 1.70, Al at 2.48, Al at 2.76, Zr at 2.80 Å", "new_bonds_between_anions": ["O41–Si110 at 1.70 Å"], "atoms_with_most_spin": [{"atom": "Zr103", "spin": 0.28, "from_the_added_atom_angstrom": 6.3, "bonds": "O at 2.00, O at 2.02, O at 2.05, O at 2.06, O at 2.26 Å"}, {"atom": "Zr98", "spin": 0.17, "from_the_added_atom_angstrom": 6.7, "bonds": "O at 2.01, O at 2.02, O at 2.14, O at 2.15, O at 2.20, O at 2.28 Å"}, {"atom": "Zr95", "spin": 0.16, "from_the_added_atom_angstrom": 3.3, "bonds": "O at 2.02, O at 2.04, O at 2.16, O at 2.25, O at 2.25, O at 2.27 Å"}], "other_minima": [{"uncorrected_energy_over_this_in_hse06_ev": 0.18, "unpaired_electrons": 1}], "unpaired_electrons_tried_in_either_method": [1], "starts": {"HSE06": 4, "r²SCAN": 29}, "largest_force_ev_per_angstrom": 0.028, "relaxed_positions_of_atoms_that_moved_over_0.15_angstrom": {"Al1": [8.93, 8.33, 4.96], "Al3": [5.56, 10.5, 6.25], "Al4": [3.85, 6.09, 6.23], "Al5": [9.4, 8.7, 8.3], "Al8": [0.29, 10.36, 6.68], "Al10": [9.8, 0.08, 9.37], "Al12": [5.9, 4.85, 7.72], "Al14": [3.01, 0.14, 6.88], "Al16": [3.14, 3.39, 6.29], "Al17": [4.21, 1.36, 4.24], "Al18": [1.63, 1.24, 10.82], "O21": [9.43, 2.09, 7.88], "O22": [4.41, 4.83, -0.2], "O25": [2.67, 5.06, 5.41], "O27": [1.69, 6.05, 9.6], "O29": [10.68, 8.8, 4.82], "O31": [1.62, 7.7, 1.18], "O32": [3.7, 1.88, 7.25], "O33": [5.59, 3.73, 1.72], "O34": [7.56, 4.31, 7.38], "O36": [10.45, 4.46, 7.36], "O38": [1.76, 2.41, 0.98], "O40": [1.95, 9.59, 6.42], "O41": [5.15, 10.74, 9.89], "O42": [3.03, 2.57, 4.7], "O43": [5.15, 7.75, 10.89], "O45": [5.28, 7.25, 2.3], "O46": [4.35, 4.47, 7.02], "O48": [1.43, 3.47, 6.75], "O49": [5.71, 2.09, 3.98], "O51": [6.85, 1.48, 7.73], "O52": [6.82, 2.16, -0.21], "O54": [8.47, 8.25, 6.65], "O55": [7.8, 4.01, 3.64], "O56": [0.84, 6.61, 3.89], "O57": [8.99, 4.08, 9.96], "O59": [5.73, 6.35, 6.3], "O60": [4.17, 0.05, 5.41], "O62": [3.29, 6.96, 7.71], "O64": [0.99, 6.98, 6.44], "O65": [3.15, 1.76, 10.08], "O66": [9.13, 2.65, 5.47], "O67": [2.51, 8.54, 9.82], "O68": [6.93, 11.16, 5.35], "O69": [7.82, 7.07, 4.2], "O70": [10.29, 8.38, 1.99], "O72": [0.84, 3.63, 9.65], "O73": [1.32, 0.77, 7.16], "O74": [7.82, 8.06, 9.0], "O75": [3.63, 7.43, 4.89], "O76": [0.0, 9.34, 8.07], "O77": [5.85, 6.31, 8.85], "O79": [8.54, 1.05, 3.16], "O80": [5.79, 8.82, 5.8], "O81": [10.17, 0.11, 5.36], "O84": [8.6, 1.1, 10.16], "O86": [3.23, 0.99, 2.81], "O87": [9.73, 9.46, 10.11], "O89": [8.93, 10.55, 7.97], "Zr91": [5.67, 7.43, 4.3], "Zr92": [5.77, 9.11, 1.38], "Zr93": [1.7, 8.2, 4.85], "Zr95": [3.82, 6.83, 9.65], "Zr96": [6.51, 7.91, 7.44], "Zr99": [0.38, 2.47, 8.12], "Zr101": [4.77, 1.5, 8.96], "Zr102": [10.53, 5.3, 9.35], "Zr103": [4.47, 5.43, 1.97], "Zr104": [7.74, 2.68, 9.05], "Zr105": [0.7, 5.12, 5.66], "Zr107": [8.53, 0.84, 6.43], "Zr108": [1.28, 7.76, 8.27], "Si110": [4.76, 9.83, 8.5]}}, {"charge": "−2", "unpaired_electrons": 0, "lowest_of_the_charges_tried_at_fermi_levels": "above 5.38 eV", "formation_energy_in_r2scan_ev": 16.28, "correction_included_in_hse06_ev": 0.25, "bonds_of_the_added_Si": "Al at 2.38, Al at 2.55, Zr at 2.67, Zr at 2.68, Zr at 3.25 Å", "other_minima": [{"uncorrected_energy_over_this_in_hse06_ev": -0.44, "unpaired_electrons": 0, "carriers": "some trapped elsewhere in the film"}], "unpaired_electrons_tried_in_either_method": [0], "starts": {"HSE06": 2, "r²SCAN": 14}, "largest_force_ev_per_angstrom": 0.025, "relaxed_positions_of_atoms_that_moved_over_0.15_angstrom": {"Al1": [8.92, 8.33, 4.96], "Al2": [2.55, 10.5, 2.38], "Al3": [5.48, 10.32, 6.03], "Al4": [3.9, 6.08, 6.16], "Al5": [9.41, 8.68, 8.29], "Al6": [9.07, 4.66, 0.61], "Al8": [0.29, 10.33, 6.63], "Al10": [9.76, 0.09, 9.32], "Al12": [5.91, 4.88, 7.69], "Al14": [3.1, 0.04, 6.84], "Al15": [6.03, 3.86, -0.08], "Al16": [3.28, 3.13, 6.44], "Al17": [4.22, 1.35, 4.17], "Al18": [1.59, 1.19, 10.83], "O21": [9.47, 2.08, 7.87], "O22": [4.36, 5.01, -0.11], "O25": [2.65, 5.21, 5.29], "O27": [1.76, 6.0, 9.63], "O29": [10.68, 8.83, 4.82], "O31": [1.78, 7.5, 1.13], "O32": [3.83, 1.68, 7.33], "O33": [5.59, 3.74, 1.69], "O34": [7.58, 4.33, 7.34], "O36": [10.51, 4.44, 7.32], "O37": [9.63, 5.21, 5.07], "O38": [1.72, 2.39, 0.97], "O39": [5.89, 9.39, 3.31], "O40": [1.93, 9.48, 6.46], "O41": [4.91, 10.85, 10.88], "O43": [5.16, 7.82, 10.85], "O44": [5.78, 3.76, 9.13], "O45": [5.24, 7.21, 2.23], "O46": [4.4, 4.41, 6.9], "O47": [6.89, 0.03, 1.77], "O48": [1.59, 3.48, 6.83], "O49": [5.73, 2.06, 3.9], "O50": [9.13, 3.0, 1.43], "O51": [6.89, 1.46, 7.78], "O52": [6.83, 2.19, -0.23], "O53": [7.3, 5.07, 0.29], "O54": [8.57, 8.19, 6.66], "O55": [7.82, 4.01, 3.59], "O56": [0.82, 6.65, 3.83], "O57": [8.99, 4.12, 9.93], "O59": [5.74, 6.37, 6.28], "O60": [4.11, -0.03, 5.22], "O62": [3.26, 6.89, 7.65], "O63": [1.45, 9.84, 3.57], "O64": [0.93, 6.98, 6.42], "O65": [3.07, 1.74, 10.07], "O66": [9.09, 2.64, 5.46], "O67": [2.5, 8.54, 9.81], "O68": [6.87, 11.21, 5.33], "O72": [0.81, 3.58, 9.63], "O73": [1.38, 0.72, 7.08], "O74": [7.86, 7.98, 8.98], "O75": [3.72, 7.51, 4.87], "O76": [-0.01, 9.38, 8.07], "O77": [5.83, 6.35, 8.82], "O79": [8.66, 1.04, 3.19], "O80": [6.25, 8.79, 5.61], "O81": [10.17, 0.12, 5.37], "O84": [8.59, 1.11, 10.13], "O85": [9.17, 6.48, 10.94], "O86": [3.22, 1.02, 2.76], "O89": [8.87, 10.52, 7.95], "Zr91": [5.72, 7.48, 4.19], "Zr93": [1.71, 8.17, 4.82], "Zr94": [8.29, 1.19, 0.99], "Zr95": [3.87, 6.94, 9.55], "Zr96": [6.53, 7.95, 7.43], "Zr99": [0.42, 2.4, 8.08], "Zr101": [4.84, 1.13, 9.32], "Zr102": [10.55, 5.28, 9.32], "Zr103": [4.46, 5.42, 2.06], "Zr104": [7.7, 2.72, 9.03], "Zr105": [0.78, 5.08, 5.69], "Zr106": [10.34, 10.43, 3.32], "Zr107": [8.47, 0.84, 6.45], "Zr108": [1.28, 7.82, 8.2], "Zr109": [7.1, 7.1, 10.56], "Si110": [4.76, 9.77, 8.24]}}]}